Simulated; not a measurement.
{"formula": "Pb2NbO2(SeO3)2Cl", "space_group": "P2_1", "property": "point defect", "of": {"defect": "Cl vacancy"}, "method": {"name": "r²SCAN supercell at one k-point, searched from several starting structures in PBEsol, corrected for its size, and set against HSE06's band edges", "program": "VASP 6.6.1, with our DFT code for the band edges and the permittivity, and pydefect 0.10.1 for the correction", "known_error": "Seven anion vacancies' levels were 0.6 eV from measured ones on average; formation energies were 0.5 eV off for Schottky and Frenkel pairs, nearly all in halides, and a like calculation of neutral oxygen vacancies was 0.8 eV off."}, "notes": ["Charges from +1 to −1 were calculated, in a supercell of 56 atoms whose images lie 10.2 Å apart. There, at one mean-value k-point, away from Γ, VASP relaxed five defect structures with PBEsol, and then, with r²SCAN, the best at each charge that the defect held. A relaxation stops, often at its first step in the second functional, once it is predicted to gain under 4 meV more in the first or 8 meV in the second, and that gain is counted. One that runs out of steps may have up to 50 meV left. The size correction (after Kumagai and Oba) uses a static permittivity of 13 to 29 by axis.", "In such a compound of Nb and Pb, HSE06's gap may be too wide as well as too narrow, and the levels' depths err with it. The edges' error also passes into the formation energies of charged states, and of those with a shallow or localised carrier.", "The remaining notes are on the crystal's structure and ground state.", "The gap in r²SCAN is typically 20 to 30% too narrow, by our tests."], "caution": "Some of these results are doubtful; see the notes after them.", "structure": {"cell": {"a": 8.656, "b": 5.429, "c": 10.803, "beta": 112.31}, "sites": [["Pb", "2a", 0.1837, 0, 0.202], ["Pb", "2a", 0.3122, 0.4523, 0.5213], ["Nb", "2a", 0.342, 0.4465, 0.9302], ["Se", "2a", 0.1142, 0.9479, 0.7932], ["Se", "2a", 0.483, 0.4443, 0.2715], ["Cl", "2a", 0.1421, 0.9306, 0.4523], ["O", "2a", 0.0918, 0.3998, 0.2654], ["O", "2a", 0.1262, 0.2184, 0.8807], ["O", "2a", 0.1759, 0.7344, 0.923], ["O", "2a", 0.3185, 0.3815, 0.1267], ["O", "2a", 0.3289, 0.505, 0.7648], ["O", "2a", 0.421, 0.6967, 0.3339], ["O", "2a", 0.4383, 0.2198, 0.3672], ["O", "2a", 0.4695, 0.1415, 0.9637]], "relaxed_in": "r²SCAN", "starting_structure": "a measured one from the Crystallography Open Database"}, "values": {"host_band_gap_eV": 3.59, "stable_charges": [1], "further_charges_may_be_stable": true, "transition_levels": [], "formation_energy_with_fermi_level_at_valence_band_top_eV": {"+1": -1.46}, "formation_energy_with_fermi_level_in_mid_gap_eV": 0.34, "growth_for_these_energies": {"favours_the_defect": "most", "chemical_potentials_from_elements_at_0_K_eV": {"Cl": -1.32}, "in_equilibrium_with": ["elemental Se", "solid Pb₂Nb₂O₃(SeO₃)₄ from the Materials Project", "solid PbNb₂O₆ from the Materials Project", "solid PbSeO₃ from the Materials Project"]}, "opposite_growth": {"chemical_potentials_from_elements_at_0_K_eV": {"Cl": -1.2}, "in_equilibrium_with": ["Cl₂ gas at 1000 K and 1 bar"], "adds_to_formation_energy_eV": 0.12}}, "ground_state": {"method": "r²SCAN", "program": "our DFT code", "energy_above_hull_meV_per_atom": 0, "magnetic_order": "none"}, "notes_on_the_results": {"notes": ["Aligned by the mean electrostatic potential, HSE06's valence-band top lies 0.47 eV below r²SCAN's, and its conduction-band bottom 0.40 eV above r²SCAN's, whose gap is 2.73 eV with the supercell's settings. These values leave out spin–orbit coupling, which hardly changes the ground state's gap. Unless it is said below, a deep level stays put while those edges move, so its depth changes by that edge's shift.", "It isn't known whether the defect can turn negative.", "At a charge of +1, its 3 nearest Pb (at first 2.89 to 3.15 Å away) move by 0.1 to 0.4 Å outwards, its 4 nearest O (at first 3.18 to 3.45 Å away) move by up to 0.2 Å inwards, and its nearest Se (at first 3.48 Å away) moves by under 0.05 Å on average. At a charge of 0 the defect has the localised electron. 70% of its orbital is on one Nb, with 15% in all on two more Nb nearby. The first Nb's 6 bonds to O, of 1.80 to 2.24 Å, lengthen by between 0.02 and 0.15 Å.", "The following capture's numbers are only for information, and aren't settled, since the energy of one of its two charges isn't. At a charge of 0 the defect can capture a hole from the valence-band top, which frees 3.35 eV. The atoms then move, by 1.6 amu^½ Å in mass-weighted distance, and give 1.32 eV to phonons, so the emission peaks at 2.04 eV. Of that relaxation, 0.32 eV is the correction for the cell's size, mostly for the ions' polarisation beyond it. The motion and its forces are only those within the cell. By the forces that set off that motion, the phonons' mean energy is 94 meV, and so the Huang–Rhys factor is 14. That makes the band 0.83 eV wide at half its height in the cold, and 0.85 eV at 300 K. The two states' parabolas cross 0.79 eV up, which is the classical barrier to capture without light. Any error in HSE06's gap passes into these energies.", "An electron traps itself beside it by 0.24 eV, and in the perfect crystal by 0.17 eV, so the defect hardly binds it, and the energy and levels at a charge of 0 aren't counted.", "These numbers aren't settled, and are only for information. With the Fermi level at the valence-band top, the formation energy came out at 1.90 eV at a charge of 0. A localised carrier's energy is from an orbital of the distorted cell without it, and moves with its band edge from r²SCAN to HSE06. Counted from the valence-band top, the runs put the level (+1/0) at 3.35 eV.", "Cl₂ and O₂ are taken as no richer than at 1000 K and 1 bar, and all else is at 0 K. With the Fermi level less than 1.46 eV above the valence-band top its energy is below zero, so it would form until it had pushed the Fermi level back."]}, "run_times": {"this_property": ["Our DFT code, r²SCAN single point (28 atoms, 24 k-points): 23 s on 4 vCPUs (AMD EPYC).", "Our DFT code, r²SCAN single point (28 atoms, 96 k-points): 22 s on 16 vCPUs (AMD EPYC).", "Our DFT code, HSE06 single point with band energies (28 atoms, 30 k-points, bands at 2 k-points): 3.6 min on 32 vCPUs (Intel Xeon).", "Our DFT code, r²SCAN single point with band energies (28 atoms, 50 k-points, bands at 4 k-points): 15 s on 16 vCPUs (AMD EPYC).", "Our DFT code, r²SCAN DFPT Γ-point phonons, permittivity and Born charges with their ground state (28 atoms, 36 k-points, further k-points of its own for the field's response): 2.9 min on 16 vCPUs (AMD EPYC).", "pydefect, finite-size charge corrections, 11 runs: 2 to 4 s each on 4 vCPUs (Intel Xeon), summing to 31 s.", "Its runs, timed or not, include those on the perfect crystal, and any on an element, but not those behind its hull of competing phases."]}}